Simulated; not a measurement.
{"material": "amorphous Ti₈₀Pb₂₀ oxide", "nominal_atomic_percent": {"O": 64.29, "Pb": 7.14, "Ti": 28.57}, "how_its_cells_were_made": "The learned potential PET-MAD-S 1.6 cooled 6 melts of about 98 atoms (starting temperature 3000 to 3600 K) at 66 to 80 K/ps, with its pressure corrected to DFT's, to 45% of their starting temperature, and then to 300 K in a few ps. VASP, in r²SCAN+rVV10 without spin, then relaxed each glass's atoms and volume at 0 K. Springs kept the hot anions from pairing. So fast a quench leaves more disorder than a real glass has, and the composition may really crystallise or unmix.", "cell": "Number 2 of 6. One cell's values scatter about the glass's.", "atoms_in_the_cell": {"O": 63, "Pb": 7, "Ti": 28}, "structure": {"method": "A learned potential's quench, last relaxed in r²SCAN+rVV10 by our DFT code.", "cubic_cell_side_angstrom": 10.75, "positions_angstrom": {"O": [[5.21, 2.71, 4.15], [2.54, 6.14, 8.8], [9.51, 4.02, 1.86], [7.0, 2.36, 1.36], [5.46, 0.33, 2.97], [4.31, 9.23, 9.68], [4.86, 2.66, 6.99], [9.53, 1.5, 0.86], [7.7, 8.48, 7.56], [7.58, 10.49, 10.59], [8.8, 3.73, 10.01], [6.92, 1.08, 5.75], [7.96, 3.11, 3.96], [1.45, 4.42, 7.1], [6.66, 9.05, 1.62], [4.99, 5.91, 8.48], [7.0, 5.8, 3.02], [2.49, 1.12, 0.53], [0.09, 0.5, 9.62], [1.64, 6.74, 6.34], [3.64, 3.42, 9.84], [6.54, 8.1, 9.95], [7.74, 3.25, 7.22], [2.71, 5.09, 0.72], [3.06, 0.24, 8.53], [6.26, 2.42, 9.3], [1.62, 9.32, 4.77], [0.33, 10.09, 7.25], [8.32, 0.71, 8.11], [0.41, 3.91, 4.68], [9.99, 8.13, 5.62], [10.17, 2.77, 8.08], [5.24, 0.82, 0.44], [0.03, 7.7, 8.01], [4.09, 2.74, 1.6], [1.47, 9.09, 10.21], [8.41, 6.65, 0.52], [3.76, 5.55, 5.98], [7.82, 6.66, 5.56], [9.86, 5.43, 6.98], [1.64, 5.96, 3.67], [0.89, 3.06, 10.37], [2.72, 8.61, 7.36], [2.89, 3.55, 4.8], [4.2, 6.97, 0.19], [7.83, 5.98, 8.3], [3.63, 9.74, 1.26], [4.57, 7.7, 2.52], [1.52, 1.38, 5.64], [6.2, 4.73, 5.41], [5.1, 8.03, 7.25], [1.46, 3.4, 2.35], [10.47, 1.66, 3.39], [5.9, 10.7, 8.06], [0.16, 6.01, 1.39], [2.65, 0.93, 3.35], [9.53, 5.79, 3.87], [9.18, 9.0, 9.6], [10.52, 5.47, 9.51], [7.95, 0.67, 2.94], [4.11, 10.44, 5.88], [9.52, 8.96, 1.59], [5.53, 4.69, 0.32]], "Pb": [[0.3, 10.73, 1.64], [5.67, 8.91, 3.95], [9.71, 1.29, 6.34], [2.14, 7.31, 1.64], [4.86, 5.33, 2.56], [2.33, 2.46, 8.03], [8.8, 7.91, 3.7]], "Ti": [[0.91, 8.55, 6.33], [6.84, 0.4, 1.37], [1.38, 2.52, 4.01], [6.66, 1.64, 4.12], [2.4, 3.26, 0.7], [1.9, 5.07, 5.38], [7.7, 5.04, 4.41], [3.93, 0.9, 1.88], [9.53, 5.27, 0.35], [7.52, 10.02, 8.73], [2.88, 10.27, 10.24], [8.88, 4.25, 8.18], [10.14, 2.19, 9.9], [2.57, 0.07, 4.98], [6.42, 7.15, 8.4], [8.25, 8.51, 0.45], [5.63, 2.81, 0.19], [9.0, 2.32, 2.46], [4.69, 3.78, 5.57], [4.02, 5.27, 10.03], [5.01, 8.49, 0.61], [4.22, 9.79, 7.66], [6.49, 1.87, 7.58], [0.16, 5.03, 2.96], [3.55, 6.85, 7.34], [0.09, 9.48, 9.01], [8.92, 7.1, 6.88], [0.77, 5.89, 8.07]]}}, "density": {"method": "The volume that VASP's r²SCAN+rVV10 gave after the learned potential's quench.", "known_error": "It was 4% from the measured density (root mean square) in 45 oxide glasses and dense films.", "g_per_cm3": 5.08}, "thermal_conductivity": {"method": "Calculated by the harmonic theory of Allen and Feldman, in r²SCAN+rVV10 without spin, by our plane-wave PAW DFT code. That relaxed the cell's atoms again at its volume, to 0.003 eV/Å, and found its force constants by perturbation theory, at 500 eV and Γ. They were interpolated to 4×4×4 wavevectors, with the long-ranged forces of the Born charges. A mode's diffusivity sums its couplings to the others by the heat flux, and we gave that sum's delta function a Gaussian's standard deviation of 1.2 meV, which is four spacings of the lower half of the modes. The modes have Bose–Einstein statistics, and the structure is frozen at every temperature. Anharmonicity, the long free paths of sound waves, any electrons' heat and a film's interfaces are left out.", "known_error": "It usually reads low, and it failed its check on films. For about 55 bulk oxide glasses at room temperature, it gave a median 0.8 of the measured value, and 0.65 to 1.1 for eight in ten. About a quarter of those were measured as diffusivities, which we multiplied by our own heat capacities. For 19 oxide and nitride films the median was 0.8 too, but that range was 0.5 to 1.6, and it predicted the changes between one laboratory's films no better than assuming none. In–Zn and In–Ga–Zn oxides read 0.45 to 0.75, and no oxide of Hf or Zr could be checked. Other temperatures are nearly unchecked, and the cold values can be much lower still, as Si₃N₄'s was at 100 K.", "at_300_k_w_per_m_k": 0.89, "along_x_y_and_z_at_300_k_w_per_m_k": [0.928, 0.911, 0.831], "by_temperature_w_per_m_k": {"100 K": 0.38, "150 K": 0.572, "200 K": 0.715, "250 K": 0.817, "300 K": 0.89, "400 K": 0.981, "500 K": 1.03, "600 K": 1.06}}, "dielectric_response": {"method": "Perturbation theory in r²SCAN+rVV10 by our DFT code, on a shifted 2×2×2 mesh, with the ions' part from the harmonic modes at Γ. One soft mode can dominate that part in a cell.", "known_error": "These weren't themselves checked against measurements. In 356 oxide cells both constants were a median 2% above those of a method in VASP, whose static constant erred by about 25% against measured oxides. That one was 1.6 to 1.8 times too high for five of nine films with much La or Zr, and only 0.4 to 0.6 of the four highest measured constants, those of Nb₂O₅, SrTa₂O₆, LaLuO₃ and a bismuth borate.", "electronic_dielectric_constant": 5.44, "static_dielectric_constant": 32.8, "mean_born_charges_e": {"O": -2.7, "Pb": 3.36, "Ti": 5.23}}, "run_times": ["r²SCAN+rVV10 relaxation, perturbation theory with a field and Allen–Feldman sums in our DFT code (98 atoms): 565 s on 16 vCPUs (AMD EPYC)."]}